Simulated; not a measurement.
{"formula": "Ir2B3", "space_group": "P6_3/mmc", "property": "surface energy and work function", "of": {"face": "(0 0 0 1)", "termination": "half a plane of B, with Ir at 1.35 Å beneath it as cut"}, "method": {"name": "r²SCAN on a slab", "program": "dft", "known_error": "In our r²SCAN tests, work functions were 0.2 eV too low on average and up to 0.7 (37 faces of 16 crystals), and five elements' mean surface energies within 21% of measurement; compounds' are untested."}, "notes": ["The surface stress is rough: in our test on one face of a metal, it went from 0.8 to 1.9 N/m with the mesh and the thickness.", "The cut leaves half of one plane on each side, and a face that ends in a whole plane can have very different values.", "The cut breaks 35.8 Ir–B (2.24 Å) and 11.9 Ir–Ir (2.69 Å) bonds per nm², for the two new faces together.", "The slab is bare and stoichiometric. A learned potential (PET-OMat) chose its cut and starting positions, from which r²SCAN relaxed it. A reconstruction may have been missed, and no other thickness was tried.", "The values leave out spin–orbit coupling."], "values": {"surface_energy_J_per_m2": 2.29, "work_function_eV": 5.58, "tensile_surface_stress_averaged_over_directions_N_per_m": -2.2, "outer_atoms_move_out_from_slab_middle_A": {"B": -0.67}}, "structure": {"cell": {"a": 3.111, "c": 12.115}, "sites": [["Ir", "4f", "1/3", "2/3", 0.6389], ["B", "2c", "1/3", "2/3", 0.25], ["B", "4f", "1/3", "2/3", 0.0392]], "relaxed_in": "r²SCAN", "starting_structure": "a calculated one from the Alexandria database", "slab": {"atoms": 20, "thickness_A": 12.1, "surface_cell": {"a": 3.11, "b": 5.39, "gamma": 90.0}}}, "ground_state": {"method": "r²SCAN", "program": "dft", "energy_above_hull_meV_per_atom": 64, "magnetic_order": "none"}, "notes_on_the_results": {"notes": ["Relaxing forms new B–B bonds of 1.84 Å.", "Another cut of this face gives 2.63 J/m², as the mean of its two sides."]}, "run_times": {"this_property": ["The learned potential PET-OMat, first guess at the structure, which DFT may not use (10 atoms): 9 s on 4 vCPUs (AMD EPYC).", "The learned potential PET-OMat, screening and relaxations of candidate slabs, 3 runs (at most 112 atoms): from 29 s (1 face) to 7.9 min (14 faces) on 16 vCPUs (AMD EPYC), summing to 11 min.", "r²SCAN relaxation in a fixed cell, 3 runs (cell with vacuum): from 23 s (20 atoms, 84 k-points, 7 steps) to 96 s (80 atoms, 18 k-points, 9 steps) on 16 vCPUs (AMD EPYC), summing to 2.8 min.", "r²SCAN relaxation in a fixed cell (10 atoms, 144 k-points, cell with vacuum, 5 steps): 15 s on 4 vCPUs (AMD EPYC).", "r²SCAN single point, 5 runs: from 24 s (20 atoms, 198 k-points, cell with vacuum) to 83 s (50 atoms, 90 k-points, cell with vacuum) on 16 vCPUs (AMD EPYC), summing to 4.2 min.", "r²SCAN single point, 3 runs (10 atoms): from 15 s (324 k-points, cell with vacuum) to 87 s (2,250 k-points) on 4 vCPUs (AMD EPYC), summing to 2.0 min.", "Together these used 5.0 vCPU-hours.", "These runs were for 4 cuts of its faces together."]}}